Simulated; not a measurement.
{"formula": "Ba4Nb14O23", "space_group": "Cmmm", "property": "vacancy", "of": {"defect": "Nb vacancy", "site": ["Nb", "4j", 0, 0.099, 0.5], "charge": 0}, "method": {"name": "r²SCAN supercell, relaxed in a fixed cell", "program": "dft", "known_error": "In 25 pure metals the vacancy's energy was 0.3 eV from the measured one on average and up to 1.1 eV off; no alloy or metallic compound was checked, and of magnetic compounds only two oxides, whose O vacancies were 0.3 and 0.9 eV too high."}, "notes": ["It is in a supercell of 82 atoms that repeats every 8.3 Å.", "In the compound the chemical potential of Nb is at most its element's, and wherever it is lower, the vacancy costs less by as much.", "An element's sites are numbered in the order in which the structure lists them."], "values": {"formation_energy_with_its_atom_put_in_its_element_eV": 2.37, "the_same_with_no_atom_moved_eV": 3.34, "element_as": "bcc Nb (space group Im-3m)", "change_of_net_moment_muB": 0.0}, "structure": {"cell": {"a": 12.471, "b": 20.834, "c": 4.154}, "sites": [["Ba", "8p", 0.1692, 0.3981, 0], ["Nb", "2a", 0, 0, 0], ["Nb", "2c", 0.5, 0, 0.5], ["Nb", "4h", 0.1632, 0, 0.5], ["Nb", "4i", 0, 0.2034, 0], ["Nb", "4j", 0, 0.099, 0.5], ["Nb", "4j", 0, 0.2975, 0.5], ["Nb", "8q", 0.1597, 0.201, 0.5], ["O", "2b", 0.5, 0, 0], ["O", "4g", 0.1706, 0, 0], ["O", "4h", 0.339, 0, 0.5], ["O", "4i", 0, 0.1002, 0], ["O", "4i", 0, 0.3039, 0], ["O", "4j", 0, 0.4045, 0.5], ["O", "8p", 0.1668, 0.1962, 0], ["O", "8q", 0.1665, 0.3013, 0.5], ["O", "8q", 0.1699, 0.0996, 0.5]], "relaxed_in": "r²SCAN", "starting_structure": "a measured one from the Crystallography Open Database"}, "ground_state": {"method": "r²SCAN", "program": "dft", "energy_above_hull_meV_per_atom": 0, "magnetic_order": "none"}, "notes_on_the_results": {"notes": ["Of the sites that DFT relaxed, the cheapest is Nb5.", "Relaxing moves the nearest atoms: 4 O by 0.03 Å outwards on average.", "A learned potential (PET-OMat) gave DFT its first guesses, and found no other low minimum by pushing the atoms around this vacancy. Also relaxed: Nb3, at the same energy (its largest move is Ba's 0.22 Å); Nb7, 0.14 eV higher (its largest move is Ba's 0.25 Å); Nb6, 0.40 eV higher (its largest move is Ba's 0.24 Å); Nb1, 0.54 eV higher; Nb4, 1.26 eV higher. Part of that comparison is only on the relaxation's coarser k-points. A further site was relaxed only with that potential, which puts Nb2 higher, though it can misrank them."]}, "run_times": {"this_property": ["The learned potential PET-OMat, relaxations of a supercell with a vacancy (81 atoms, 7 defect positions): 60 s on 16 vCPUs (AMD EPYC).", "r²SCAN relaxation in a fixed cell, 7 runs (16 k-points): from 56 s (81 atoms, 6 steps) to 97 s (81 atoms, 8 steps) on 16 vCPUs, summing to 8.2 min.", "r²SCAN single point, 14 runs (81 atoms): from 63 s (16 k-points, spin-polarised) to 3.7 min (175 k-points) on 16 vCPUs (AMD EPYC), summing to 26 min.", "r²SCAN single point, 8 runs: from 53 s (41 atoms, 32 k-points) to 2.6 min (41 atoms, 350 k-points) on 4 vCPUs, summing to 14 min.", "Together these used 10 vCPU-hours.", "Its runs, timed or not, include those on the perfect crystal, but not any shared ones behind its element's energy."]}}